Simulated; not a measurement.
{"formula": "C17H14Cl2N2O2", "space_group": "P-1", "property": "spin–orbit splittings at the band edges", "method": {"name": "r²SCAN with spin–orbit coupling", "program": "dft", "known_error": "In our tests on 11 semiconductors with no atom heavier than tellurium, r²SCAN's split-off energies were typically 5% under the measured ones (in Carrier and Wei, arXiv:cond-mat/0403409), while its gaps are usually too narrow, and its spin splittings have had only one test against measurement (Sakano et al., arXiv:1205.3005)."}, "notes": ["The bands, and so the gap, were made self-consistent with spin–orbit coupling, with no atom moved.", "The crystal has an inversion, which with time reversal keeps every level twofold, so no band's spins are split.", "Coordinates of k are in the reciprocal axes of the conventional cell."], "caution": "The crystal's structure or ground state is in some doubt; see the notes after the results.", "values": {"r²SCAN_gap_without_the_coupling_eV": 1.44, "r²SCAN_gap_with_the_coupling_eV": 1.44, "valence_top_at": "zone-boundary point k = (0.5, 0, 0.5)", "conduction_bottom_at": "near k = (0, 0.42, −0.5)", "valence_spin_splitting_meV": 0, "valence_spin_splitting_coefficient_α_eV_Å": 0, "conduction_spin_splitting_meV": 0, "conduction_spin_splitting_coefficient_α_eV_Å": 0}, "structure": {"cell": {"a": 6.928, "b": 8.071, "c": 13.744, "alpha": 87.82, "beta": 80.59, "gamma": 73.38}, "sites": [["C", "2i", 0.0306, 0.1494, 0.1504], ["C", "2i", 0.0725, 0.2663, 0.0806], ["C", "2i", 0.0832, 0.8431, 0.2014], ["C", "2i", 0.1154, 0.9704, 0.1324], ["C", "2i", 0.1753, 0.6721, 0.1781], ["C", "2i", 0.1951, 0.2108, 0.9893], ["C", "2i", 0.2284, 0.4751, 0.6892], ["C", "2i", 0.2414, 0.9115, 0.0407], ["C", "2i", 0.2446, 0.1726, 0.4713], ["C", "2i", 0.2755, 0.0361, 0.9687], ["C", "2i", 0.2906, -0.0062, 0.4546], ["C", "2i", 0.301, 0.2767, 0.3976], ["C", "2i", 0.301, 0.6278, 0.0859], ["C", "2i", 0.3893, 0.921, 0.3654], ["C", "2i", 0.4068, 0.2116, 0.3018], ["C", "2i", 0.4482, 0.0269, 0.2884], ["C", "2i", 0.4478, 0.0543, 0.8016], ["H", "2i", -0.0115, 0.8838, 0.2724], ["H", "2i", 0.0051, 0.4034, 0.0955], ["H", "2i", 0.0694, 0.8071, 0.7806], ["H", "2i", 0.0875, 0.5826, 0.6945], ["H", "2i", 0.1598, 0.57, 0.2293], ["H", "2i", 0.1644, 0.2282, 0.5421], ["H", "2i", 0.1875, 0.356, 0.6803], ["H", "2i", 0.2226, 0.3057, 0.9348], ["H", "2i", 0.332, 0.4927, 0.6231], ["H", "2i", 0.379, 0.4925, 0.0681], ["H", "2i", 0.4049, 0.539, 0.77], ["H", "2i", 0.4223, 0.7835, 0.352], ["H", "2i", 0.4147, 0.1942, 0.8078], ["H", "2i", 0.4272, 0.8357, 0.8694], ["O", "2i", 0.3199, 0.4595, 0.7752], ["O", "2i", 0.4608, 0.3075, 0.234], ["N", "2i", 0.333, 0.7421, 0.0188], ["N", "2i", 0.3886, 0.9684, 0.8786], ["Cl", "2i", 0.2179, 0.8671, 0.5506], ["Cl", "2i", 0.2505, 0.4956, 0.4206]], "relaxed_in": "r²SCAN+rVV10", "starting_structure": "a measured one from the Crystallography Open Database"}, "ground_state": {"method": "r²SCAN+rVV10", "program": "dft", "energy_above_hull_meV_per_atom": 284, "magnetic_order": "none"}, "notes_on_the_results": {"notes": ["Without the coupling, neither edge is a threefold level that lies clear of the other bands, so no split-off energy is given.", "The remaining notes are on the crystal's structure and ground state.", "In our tests on crystals of molecules, so narrow a gap in r²SCAN+rVV10 was typically 25 to 40% narrower than HSE06's, which may itself be too narrow."]}, "run_times": {"this_property": ["r²SCAN single point, 2 runs (74 atoms): 16 s (60 k-points) and 17 s (18 k-points) on 16 vCPUs.", "r²SCAN single point with band energies, 2 runs (74 atoms, 18 k-points): 28 s (bands at 30 k-points) and 65 s (bands at 62 k-points) on 16 vCPUs (Intel Xeon).", "r²SCAN+SOC single point with band energies (74 atoms, 18 k-points, with a search for the band edges over many further k-points): 1.9 min on 16 vCPUs (Intel Xeon).", "Together these used 65 vCPU-minutes."]}}